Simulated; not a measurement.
{"formula": "Sc2Zr2SbAs", "space_group": "I4mm", "property": "plasma frequency and Fermi velocity", "method": {"name": "r²SCAN", "program": "The DFT code and BoltzTraP2 26.3.1", "known_error": "In our tests on 28 metals, its plasma frequencies missed the measured ones by 13% in the median and were mostly too high, most of all in the magnets Fe and FeSn, at 1.7 and 2.6 times the measured."}, "notes": ["BoltzTraP2 interpolated the bands from 351 irreducible k-points. The sums over the Fermi surface are at 300 K, without spin–orbit coupling. The plasma frequency is Drude's, unscreened. All electrons are taken to have one mean free path λ, which isn't calculated. Correlations that make electrons heavier are left out."], "values": {"plasma_frequency_eV": 3.4, "rms_fermi_velocity_1e5_m_per_s": 3.11, "resistivity_times_mean_free_path_1e-16_ohm_m2": 14.9, "lowest_plasma_frequency_eV": 2.38, "highest_plasma_frequency_eV": 3.81, "resistivity_times_mean_free_path_along_best_axis_1e-16_ohm_m2": 11.8, "resistivity_times_mean_free_path_along_worst_axis_1e-16_ohm_m2": 32.7}, "structure": {"cell": {"a": 4.063, "c": 15.611}, "sites": [["Sc", "2a", 0, 0, 0], ["Sc", "2a", 0, 0, 0.3547], ["Zr", "4b", 0, 0.5, 0.1682], ["Sb", "2a", 0, 0, 0.8141], ["As", "2a", 0, 0, 0.5331]], "relaxed_in": "r²SCAN", "starting_structure": "a calculated one from the Open Quantum Materials Database"}, "ground_state": {"method": "r²SCAN", "program": "dft", "energy_above_hull_meV_per_atom": 61, "magnetic_order": "none"}, "notes_on_the_results": {"notes": ["The plasma frequency is 3.81 eV in the ab plane and 2.38 along c, with a root mean square of 3.40. On their own k-mesh, these sums have 0.98 states per eV and atom at the Fermi level.", "The resistivity times λ is 11.8 × 10⁻¹⁶ Ω m² in the ab plane and 32.7 along c, with a harmonic mean of 14.9."]}, "run_times": {"this_property": ["r²SCAN single point with band energies, 2 runs (6 atoms, 400 k-points): 28 s (bands at 60 k-points) and 42 s (bands at 161 k-points) on 4 vCPUs (Intel Xeon).", "r²SCAN single point with band energies, 3 runs (6 atoms, 400 k-points): from 18 s (bands at 320 k-points) to 21 s (bands at 351 k-points) on 16 vCPUs (Intel Xeon), summing to 58 s.", "BoltzTraP2, band interpolation and Boltzmann transport, 3 runs (6 atoms, 4 bands): from 5 s (60 irreducible k-points) to 6 s (351 irreducible k-points) on 4 vCPUs (Intel Xeon), summing to 16 s.", "Together these used 21 vCPU-minutes."]}}